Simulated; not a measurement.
{"property": "binding energies and charge levels of a defect pair", "host": "cubic BN", "formula": "BN", "space_group": "F-43m", "defect": "C on a site of N next to C on a site of N", "symbol": "C_N–C_N", "method": "The defects' values and the gaps are calculated by DFT, and not measured. The main ones are the hybrid HSE06's, with PBE0's and r²SCAN's beside them where those were obtained. The program is the DFT code, a plane-wave PAW code, at 420 eV, with one mean-value k-point in each supercell. In every functional the cell is held at r²SCAN's lattice, and the host's sites and the distances between them are r²SCAN's. At each charge r²SCAN relaxed many starts in the small cell (sites, bonds made or broken, spins and random moves), and the best of those in the main cell. HSE06 then relaxed the best few at the charges that might be stable, with further starts where a carrier might settle on one atom. PBE0, whose gap is wider, relaxed HSE06's lowest states again. Charged cells have Kumagai and Oba's correction (Phys. Rev. B 89, 195205), by our own code, with the static permittivity. Band edges are the perfect crystal's in the same functional, a hybrid's from a coarse mesh plus r²SCAN's change to a fine one, and they aren't shifted to the measured gap. As a check of the size, r²SCAN's lowest structures were relaxed again in the large cell. There is no spin–orbit coupling, dispersion term or vibrational energy. Each run's spin is collinear and fixed. Open shells with no net spin were tried only on dangling bonds in a covalent crystal, or where some moments had turned over by themselves. Holes on separate anions were mostly tried only with parallel spins, so their net spin is undecided.", "known_error": "Against 60 measured levels of pairs, most of them in Si and none a deep one in an oxide, this method's HSE06 missed by 0.09 eV on average and by at most 0.42, so close levels or spins may be in the wrong order, and 14 of the 60 came out metastable or at or beyond a band's edge. Against 18 measured binding energies HSE06 missed by 0.21 eV on average and by at most 0.74, nearly always binding too strongly. Other functionals' values weren't checked against measurements. Levels in wide-gap oxides and nitrides are probably less sure, since they move with the share of exact exchange. The large cell moved about 95% of r²SCAN's levels and bindings by 0.09 eV or less, though it tends to move a layered host's further. Searching 61 defects again, with three times the random moves, found a lower state in HSE06 for 5 of them, by 0.2 to 0.5 eV, and at 7 of 183 stable charges.", "definitions": "The two parts are nearest neighbours of their kinds of site, and an interstitial lies beside its partner or on an atom beside it. A binding energy is the separate parts' energy less the pair's, so it's positive where they attract. At a fixed charge the parts share it in the cheapest way that their counted states allow, which may leave a hole (h⁺) or an electron (e⁻) to the crystal. At a given Fermi level each has its own stable charge, and electrons come and go at that level. A neutral defect is the lowest of its neutral state and its charged ones with their carriers given to the crystal, at the band's edge or self-trapped. Each charge has the lowest sites, shape and spin that were found for it, so a level may join states on unlike sites. Levels are thermodynamic. Stable charges, structures and unlabelled values are HSE06's. A level at or just beyond an edge is of a localised state, and may lie inside the real gap, above all where HSE06's is too narrow. Another functional's values are for the same charges, from its own valence band, and may lie outside its own gap. They're left out where no such state was obtained in it, or its lowest isn't counted. A state isn't counted if a carrier has over 30% of its weight spread on the far half of the atoms, so shallow, hydrogen-like levels are missing, and such a donor or acceptor shows as charged across the gap. Nor is one in which the host breaks down at an extreme charge, by joining its anions with more holes than the parts bring or by further atoms leaving their sites, though most that have a milder charge's shape do count, as do most pairs with v_O at +2. Such states weren't searched in full. A state's energy is its cell's less the perfect cell's, with its electrons exchanged at the valence band's top and no reservoir for its atoms. Its nearest atoms are in Å from its middle. An atom's moment is the spin in its share of the cell, which can be a neighbour's dangling bond's. A small v is a vacancy.", "notes_with_values_in_HSE06_unless_they_name_another_method": [], "band_gap_eV": {"HSE06": 5.79, "PBE0": 6.56, "r2SCAN": 5.0}, "binding_energies": {"at_fixed_charge": [{"reaction": "C_N(0) + C_N(+1) → C_N–C_N(+1)", "binding_eV": {"HSE06": 1.08, "PBE0": 1.07, "r2SCAN": 1.1, "r2SCAN_in_the_large_cell": 1.13}}, {"reaction": "C_N(0) + C_N(0) → C_N–C_N(0)", "binding_eV": {"HSE06": 1.3, "PBE0": 1.3, "r2SCAN": 1.12, "r2SCAN_in_the_large_cell": 1.13}}, {"reaction": "C_N(-1) + C_N(0) → C_N–C_N(-1)", "binding_eV": {"HSE06": 0.63, "PBE0": 0.63, "r2SCAN": 0.58, "r2SCAN_in_the_large_cell": 0.58}}, {"reaction": "C_N(-1) + C_N(-1) → C_N–C_N(-2)", "binding_eV": {"HSE06": -0.83, "PBE0": -0.83, "r2SCAN": -0.81, "r2SCAN_in_the_large_cell": -0.82}}], "by_fermi_level_in_HSE06": [{"fermi_level": "the valence band's top", "reaction": "C_N(+1) + C_N(+1) + e⁻ → C_N–C_N(+1)", "binding_eV": {"HSE06": 0.77}}, {"fermi_level": "mid-gap", "reaction": "C_N(-1) + C_N(-1) → C_N–C_N(-2)", "binding_eV": {"HSE06": -0.83}}, {"fermi_level": "the conduction band's bottom", "reaction": "C_N(-1) + C_N(-1) → C_N–C_N(-2)", "binding_eV": {"HSE06": -0.83}}], "between_neutral_defects_in_HSE06": {"binding_eV": {"HSE06": 1.3}, "with_their_carriers_in_the_crystal": []}, "further_apart_in_r2SCAN": {"charge": -2, "about": "Some pairings beyond nearest neighbours, on the nearest pair's kinds of site, each relaxed once at its spin, with no search. A negative energy means that it's bound more strongly.", "pairings": [{"sites_apart_Å": 3.61, "energy_above_the_nearest_pair_eV": {"r2SCAN": -0.29}}]}}, "stable_charges_in_HSE06": [1, 0, -1, -2], "charge_transition_levels": [{"transition": "(+1/0)", "above_valence_band_eV": {"HSE06": 0.09, "PBE0": 0.44, "r2SCAN": -0.12, "r2SCAN_in_the_large_cell": -0.11}, "below_conduction_band_in_HSE06_eV": 5.7}, {"transition": "(0/-1)", "above_valence_band_eV": {"HSE06": 1.67, "PBE0": 2.04, "r2SCAN": 1.13, "r2SCAN_in_the_large_cell": 1.12}, "below_conduction_band_in_HSE06_eV": 4.12}, {"transition": "(-1/-2)", "above_valence_band_eV": {"HSE06": 2.45, "PBE0": 2.82, "r2SCAN": 1.98, "r2SCAN_in_the_large_cell": 1.98}, "below_conduction_band_in_HSE06_eV": 3.34}], "parts_alone": {"C_N": {"stable_charges_in_HSE06": [1, 0, -1], "charge_transition_levels": [{"transition": "(+1/0)", "above_valence_band_eV": {"HSE06": 0.31, "PBE0": 0.67, "r2SCAN": -0.09, "r2SCAN_in_the_large_cell": -0.11}, "below_conduction_band_in_HSE06_eV": 5.48}, {"transition": "(0/-1)", "above_valence_band_eV": {"HSE06": 1.0, "PBE0": 1.36, "r2SCAN": 0.59, "r2SCAN_in_the_large_cell": 0.58}, "below_conduction_band_in_HSE06_eV": 4.79}]}}, "states": [{"method": "HSE06", "charge": 2, "stable_for_fermi_levels_eV": null, "net_spin_μB": 0, "structure": "One C lies on a 4-fold site of N, with 3 B at 1.57 Å. One C lies on a 4-fold site of N, with 3 B at 1.57 Å. Those two atoms are 2.08 Å apart.", "energy_eV": {"HSE06": 274.66}, "of_which_Kumagai_Oba_correction_eV": 0.848}, {"method": "HSE06", "charge": 1, "stable_for_fermi_levels_eV": [0.0, 0.09], "net_spin_μB": 1, "structure": "One C lies on a 4-fold site of N, with 4 B at 1.57 to 1.96 Å. One C lies on a 4-fold site of N, with 4 B at 1.57 to 1.96 Å. Those two atoms are 2.10 Å apart. Its largest moments, in μB, are 0.19 on C and 0.19 on C.", "energy_eV": {"HSE06": 274.317}, "of_which_Kumagai_Oba_correction_eV": 0.212, "nearest_atoms": ["C -0.74 0.74 0.00", "C 0.74 -0.74 0.00", "B 0.04 1.82 -0.82", "B 1.82 0.04 -0.82", "B -1.84 -0.04 -0.81", "B -0.04 -1.84 -0.81", "B 0.00 -0.01 1.19", "B -1.88 1.87 1.14", "B 1.87 -1.88 1.14"]}, {"method": "HSE06", "charge": 0, "stable_for_fermi_levels_eV": [0.09, 1.67], "net_spin_μB": 0, "structure": "One C lies on a 4-fold site of N, with 4 B at 1.57 to 1.80 Å. One C lies on a 4-fold site of N, with 4 B at 1.57 to 1.80 Å. Those two atoms are 2.17 Å apart.", "energy_eV": {"HSE06": 274.41}, "of_which_Kumagai_Oba_correction_eV": 0, "nearest_atoms": ["C -0.77 0.77 0.00", "C 0.77 -0.77 0.00", "B -1.80 -0.05 -0.85", "B -0.05 -1.80 -0.85", "B 1.80 0.05 -0.85", "B 0.05 1.80 -0.85", "B 0.00 0.00 1.20", "B -1.79 1.79 1.07", "B 1.79 -1.79 1.07"], "next_state_found": {"method": "HSE06", "higher_by_eV": {"HSE06": 0.05}, "net_spin_μB": 0, "structure": "One C lies on a 4-fold site of N, with 4 B at 1.57 to 1.84 Å. One C lies on a 4-fold site of N, with 4 B at 1.57 to 1.76 Å. Those two atoms are 2.16 Å apart."}}, {"method": "HSE06", "charge": -1, "stable_for_fermi_levels_eV": [1.67, 2.45], "net_spin_μB": 1, "structure": "One C lies on a 4-fold site of N, with 4 B at 1.56 to 1.62 Å. One C lies on a 4-fold site of N, with 4 B at 1.56 to 1.62 Å. Those two atoms are 2.49 Å apart. Its largest moments, in μB, are 0.25 on C, 0.25 on C and 0.13 on B.", "energy_eV": {"HSE06": 276.082}, "of_which_Kumagai_Oba_correction_eV": 0.271, "nearest_atoms": ["C -0.88 0.88 0.00", "C 0.88 -0.88 0.00", "B -1.80 -0.02 -0.88", "B -0.02 -1.80 -0.88", "B 0.02 1.80 -0.88", "B 1.80 0.02 -0.88", "B -1.79 1.79 0.97", "B 1.79 -1.79 0.97", "B 0.00 0.00 1.04"]}, {"method": "HSE06", "charge": -2, "stable_for_fermi_levels_eV": [2.45, 5.79], "net_spin_μB": 0, "structure": "One C lies on a 4-fold site of N, with 4 B at 1.54 to 1.57 Å. One C lies on a 4-fold site of N, with 4 B at 1.54 to 1.57 Å. Those two atoms are 2.59 Å apart.", "energy_eV": {"HSE06": 278.536}, "of_which_Kumagai_Oba_correction_eV": 1.048, "nearest_atoms": ["C 0.00 -0.91 0.91", "C 0.00 0.91 -0.91", "B 0.89 -1.80 1.80", "B 0.89 1.80 -1.80", "B -0.90 0.00 1.79", "B -0.90 -1.79 0.00", "B -0.90 0.00 -1.79", "B -0.90 1.79 0.00", "B 0.89 0.00 0.00"]}], "search": {"charges_tried": [-4, -3, -2, -1, 0, 1, 2, 3, 4], "r2SCAN_relaxations_in_the_small_cell": 429, "r2SCAN_relaxations_in_the_main_cell": 32, "HSE06_relaxations": 25}, "host_crystal": {"lattice": "relaxed in r²SCAN", "primitive_cell_Å": ["1.8048 -1.8048 0.0000", "-1.8048 0.0000 -1.8048", "1.8048 1.8048 0.0000"], "atoms_Å": ["B 0.0000 0.0000 0.0000", "N 0.9024 -0.9024 -0.9024"], "static_permittivity_in_r2SCAN_xx_yy_zz": [6.9, 6.9, 6.9], "supercells": {"small": {"atoms": 96, "nearest_image_Å": 8.8}, "main": {"atoms": 216, "nearest_image_Å": 10.8, "matrix": [[-3, 0, 3], [-3, 0, -3], [-3, -6, -3]], "k_point": [0.23, -0.23, -0.25]}, "large": {"atoms": 512, "nearest_image_Å": 14.4}}}, "run_times": ["search of many r²SCAN relaxations, four at a time, in the small cell, 11 runs (96 atoms): 326 to 789 s each on 16 vCPUs (AMD EPYC).", "r²SCAN relaxation, in the main cell, 34 runs: 24 to 175 s each on 8 vCPUs (AMD EPYC, Intel Xeon).", "HSE06 band edges, in the primitive cell (2 atoms): 5 s on 32 vCPUs (AMD EPYC).", "r²SCAN band edges, in the primitive cell, 2 runs (2 atoms): 6 to 28 s each on 32 vCPUs (AMD EPYC).", "HSE06 relaxation, in the main cell, 26 runs: 4 to 15 s each on one H100.", "r²SCAN relaxation, in the large cell, 5 runs: 4 to 9 s each on one H100.", "PBE0 relaxation, in the main cell, 5 runs: 4 to 10 s each on one H100.", "PBE0 band edges, in the primitive cell (2 atoms): 5 s on 32 vCPUs (AMD EPYC)."]}